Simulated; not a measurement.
{"formula": "Sr3Ge2As4", "space_group": "P2_1/c", "property": "surface energy and band edges", "of": {"face": "(0 1 0)", "termination": "Sr2As, with As at 0.13 Å beneath it as cut"}, "method": {"name": "r²SCAN+rVV10 on a slab, with HSE06 for the band edges that are marked so", "program": "dft", "known_error": "In our tests on ten faces, ionisation energies were on average 0.4 eV off in HSE06 and 0.8 in r²SCAN, and up to 1.1 and 1.7 too low (MgO), and seven faces' affinities 0.3 and 0.4 eV off on average, and up to 0.9 and 1.2; the surface energy is untested."}, "notes": ["The band edges are the crystal's own, and leave out the face's states in the gap.", "The cut breaks 15.1 Sr–As (3.13 to 3.16 Å) bonds per nm², for the two new faces together.", "The slab is bare and stoichiometric. A learned potential (PET-OMat) chose its cut and starting positions, from which r²SCAN+rVV10 relaxed it, with its middle held. A reconstruction may have been missed."], "caution": "The crystal's structure or ground state is in some doubt; see the notes after the results.", "structure": {"cell": {"a": 7.623, "b": 18.507, "c": 7.465, "beta": 111.85}, "sites": [["Sr", "4e", 0.2187, 0.1847, 0.0119], ["Sr", "4e", 0.2555, 0.0627, 0.5114], ["Sr", "4e", 0.2604, 0.559, 0.5031], ["Ge", "4e", 0.212, 0.6287, 0.0281], ["Ge", "4e", 0.3135, 0.7401, 0.9149], ["As", "4e", 0.0084, 0.5608, 0.7538], ["As", "4e", 0.0411, 0.686, 0.2204], ["As", "4e", 0.4953, 0.5681, 0.2405], ["As", "4e", 0.4995, 0.6982, 0.7233]], "relaxed_in": "r²SCAN+rVV10", "starting_structure": "a measured one from the Crystallography Open Database", "slab": {"atoms": 72, "thickness_A": 37.0, "surface_cell": {"a": 7.47, "b": 7.62, "gamma": 111.9}}}, "values": {"surface_energy_J_per_m2": 0.91, "ionisation_energy_eV": 4.13, "electron_affinity_eV": 3.09, "ionisation_energy_hse06_eV": 4.28, "electron_affinity_hse06_eV": 2.92, "gap_at_face_eV": 0.93, "filled_surface_states_above_valence_top_eV": 0.12, "tensile_surface_stress_averaged_over_directions_N_per_m": 0.7, "outer_atoms_move_out_from_slab_middle_A": {"Sr": {"least": -0.29, "greatest": -0.18}, "As": 0.11}}, "ground_state": {"method": "r²SCAN+rVV10", "program": "dft", "energy_above_hull_meV_per_atom": 0, "magnetic_order": "none"}, "notes_on_the_results": {"notes": ["The remaining notes are on the crystal's structure and ground state.", "At its size, the gap in r²SCAN+rVV10 is typically 20 to 40% too narrow, by our tests, and can be under half the real one."]}, "run_times": {"this_property": ["The learned potential PET-OMat, first guess at the structure, which DFT may not use (36 atoms): 8 s on 4 vCPUs (AMD EPYC).", "The learned potential PET-OMat, screening and relaxations of candidate slabs, 4 runs: from 52 s (at most 128 atoms, 1 face) to 6.2 min (at most 128 atoms, 13 faces) on 16 vCPUs, summing to 10 min.", "r²SCAN+rVV10 relaxation in a fixed cell, 7 runs (cell with vacuum): from 21 s (36 atoms, 9 k-points, 5 steps) to 5.3 min (108 atoms, 10 k-points, 4 steps) on 16 vCPUs (Intel Xeon), summing to 19 min.", "r²SCAN+rVV10 single point, 13 runs: from 13 s (36 atoms, 4 k-points, cell with vacuum) to 7.5 min (108 atoms, 24 k-points, cell with vacuum) on 16 vCPUs, summing to 20 min.", "r²SCAN+rVV10 single point with band energies, 5 runs: from 13 s (36 atoms, 10 k-points, bands at 1 k-point) to 11 min (108 atoms, 24 k-points, bands at 10 k-points, cell with vacuum) on 16 vCPUs (Intel Xeon), summing to 21 min.", "HSE06 single point with band energies (36 atoms, 9 k-points, bands at 5 k-points): 65 s on 32 vCPUs (Intel Xeon).", "HSE06 single point, 3 runs (cell with vacuum): from 78 s (36 atoms, 4 k-points) to 30 min (72 atoms, 6 k-points) on 16 vCPUs (Intel Xeon), summing to 38 min.", "Together these used 29 vCPU-hours.", "These runs were for 3 cuts of its faces together."]}}